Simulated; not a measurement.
{"property": "how strain changes a hop's barrier", "host": "θ-Al2O3", "formula": "Al2O3", "defect": "an interstitial Zn", "symbol": "Zn_i", "method": "Plane-wave PAW DFT, in a supercell of 190 sites with one k-point away from Γ, Gaussian smearing of 0.01 eV and no symmetry, at 0 K and without vibrations, dispersion or spin–orbit coupling. The starts are the lowest form and the highest saddle of the lowest path for long-range travel that a search with elastic bands had found in r²SCAN, without strain and with an older build. r²SCAN relaxed the atoms to 0.005 eV/Å without strain, and to 0.01 at each strain of the series. The saddle, to twice those forces, came from a minimum-mode search that tested its curvature and order once but not its ends, and was mostly followed by relaxations across that mode and our own Newton steps along it. HSE06 and PBEsol each moved the atoms again, without strain. Each method has its own lattice and elastic constants, and its cutoff's middle is 570 eV in r²SCAN, 510 eV in HSE06 and 510 eV in PBEsol. Each relaxed cell was searched for lower electronic states. A strained one starts from the unstrained structure and magnetic order, so another form may come lower under strain. Dipoles come from the stress less the perfect supercell's, averaged over the defect's own symmetry.", "known_error": "This kind missed its check against measurements. The main methods missed five measured migration volumes, all small, by 93% of their mean size on average. Only one was in a host with a gap, germanium, where r²SCAN has the right sign but over twice the size. No saddle's anisotropy was checked. A migration volume can depend on the supercell's size, mostly in oxides and Ge. In r²SCAN a larger supercell changed 13 of 77 migration volumes by over 10% and 0.5 Å³, with a median of 19% among those. Ten of them were among the 32 in oxides, and two among the five in Ge.", "definitions": "Strain and stress are positive in tension. The conventional cell's a lies along x and its b in the plane of x and y, and tensors are listed as xx, yy, zz, yz, xz and xy. The elastic dipole is minus the formation energy's slope in the strain, with the atoms' chemical potentials fixed. The relaxation volume is that energy's slope in the pressure, where 1 Å³ is 6.24 meV/GPa. It's the crystal's change of volume at a fixed number of sites. An atom's listed neighbours are only its nearest, and may leave out bonds that are over about a tenth longer. The barrier is the saddle's energy over the lowest form's, which needn't lie beside it, and leaves out the defect's formation. The migration dipole is the saddle's less the mean over the lowest form's orientations, and a positive migration volume means that pressure raises the barrier. Under biaxial strain the crystal is a film on the named plane with a free face, and under uniaxial stress a bar along the named direction with free sides, both by linear elasticity.", "notes": ["Another saddle on the path lay within 0.15 eV of this one, and could become the highest under strain.", "This charge needn't be the stable one at a given Fermi level.", "Without strain, one such path runs only along one line, or any equivalent one, and the search found none as low that spreads further."], "host_crystal": {"space_group": "C2/m", "a_b_c_Å": {"r²SCAN": [11.809, 2.91, 5.621], "HSE06": [11.802, 2.908, 5.615], "PBEsol": [11.814, 2.919, 5.635]}, "β_in_r²SCAN_degrees": 104.1, "volume_per_atom_Å3": {"r²SCAN": 9.37, "HSE06": 9.35, "PBEsol": 9.42}, "bulk_modulus_GPa": {"r²SCAN": 203, "HSE06": 203, "PBEsol": 190}, "elastic_constants_in_r²SCAN_GPa": {"C11": 298, "C12": 123, "C13": 147, "C15": -30, "C22": 428, "C23": 71, "C25": 16, "C33": 444, "C35": 17, "C44": 83, "C46": 23, "C55": 113, "C66": 133}, "band_gap_eV": {"r²SCAN": 5.57, "HSE06": 6.6, "PBEsol": 4.55}, "gap_under_pressure_meV_per_GPa": {"r²SCAN": 44.9, "HSE06": 45.4, "PBEsol": 44.9}}, "lowest_form": {"charge": 0, "net_spin_μB": 0, "structure_in_r²SCAN": {"point_group_within_0.1_Å": "m", "in_words": "One Zn lies between the sites, with 1 O at 1.86 Å, 2 O at 2.18 Å, 2 Al at 2.28 to 2.29 Å and 2 Al at 2.51 to 2.57 Å. One O has 1 Al at 1.80 Å, 1 Zn at 1.86 Å and 2 Al at 2.01 Å, and lies 0.56 Å from a site of O, which in the perfect crystal has 3 neighbours at a mean 1.83 Å. The host's other largest moves are Al by 0.37 Å.", "nearest_atoms_Å": ["O -0.92 0.00 0.15", "Zn 0.92 0.00 -0.15", "Al -1.09 0.00 -1.65", "Al -0.78 1.51 1.46", "Al -0.78 -1.51 1.46", "O 2.22 1.52 -1.01", "O 2.22 -1.52 -1.01", "Al 2.47 1.36 0.83", "Al 2.47 -1.35 0.83", "Al 2.50 0.00 -2.17"]}, "Bader_charges_and_volumes_in_r²SCAN": "Zn -0.06 e and 13.3 Å³; O -1.63 e and 11.7 Å³; the perfect host's Al +2.59 e and 3.3 Å³; the perfect host's O -1.73 e and 13.4 Å³", "elastic_dipole_eV": {"r²SCAN": [27.4, 15.8, 21.5, 0.0, 0.5, 0.0], "HSE06": [27.7, 15.6, 21.4, 0.0, 0.5, 0.0], "PBEsol": [25.4, 16.2, 19.5, 0.0, 0.7, 0.0]}, "relaxation_volume_Å3": {"r²SCAN": 17.6, "HSE06": 17.6, "PBEsol": 17.8}}, "saddle": {"charge": 0, "net_spin_μB": 0, "structure_in_r²SCAN": {"point_group_within_0.1_Å": "1", "in_words": "One Zn lies between the sites, with 1 O at 1.83 Å, 1 O at 2.15 Å, 1 Al at 2.20 Å and 2 Al at 2.38 to 2.50 Å. One O has 3 Al at 1.80 to 2.08 Å and 1 Zn at 1.83 Å, and lies 0.47 Å from a site of O, which in the perfect crystal has 3 neighbours at a mean 1.83 Å. The host's other largest moves are Al by 0.55 Å, O by 0.38 Å, O by 0.31 Å and Al by 0.31 Å.", "nearest_atoms_Å": ["O 0.88 -0.23 0.04", "Zn -0.88 0.23 -0.04", "Al 0.96 -0.22 1.84", "Al 0.85 -1.72 -1.19", "Al 0.94 1.35 -1.31", "O -0.89 1.28 -1.91", "Al -2.88 1.13 -0.28", "O -2.31 1.34 1.39", "Al -2.39 -1.56 -0.48", "O -3.61 -0.33 -0.87"]}, "Bader_charges_and_volumes_in_r²SCAN": "Zn -0.05 e and 13.7 Å³; O -1.62 e and 11.8 Å³", "elastic_dipole_eV": {"r²SCAN": [36.1, 18.2, 27.5, -0.4, -6.2, 0.0], "HSE06": [36.0, 18.4, 26.7, -0.5, -5.2, -0.1], "PBEsol": [32.8, 18.5, 25.9, -0.2, -5.2, 0.3]}, "relaxation_volume_Å3": {"r²SCAN": 22.2, "HSE06": 22.1, "PBEsol": 22.3}}, "hop": {"largest_moves_between_its_ends": "Zn by (-0.1, 0.7, -0.6) Å and Al by (-0.8, 0.0, 0.4) Å", "barrier_eV": {"r²SCAN": 0.49, "HSE06": 0.47, "PBEsol": 0.49}, "migration_dipole_eV": {"r²SCAN": [8.6, 2.4, 6.0, -0.4, -6.6, 0.0], "HSE06": [8.3, 2.8, 5.4, -0.5, -5.7, -0.1], "PBEsol": [7.4, 2.4, 6.4, -0.2, -5.8, 0.3]}, "migration_volume_Å3": {"r²SCAN": 4.6, "HSE06": 4.5, "PBEsol": 4.5}, "slopes_of_the_barrier": {"meV_per_%_of_biaxial_strain": {"(0 0 1)": {"r²SCAN": -67, "HSE06": -73, "PBEsol": -48}}, "meV_per_%_of_strain_under_uniaxial_stress": {"[1 0 0]": {"r²SCAN": -39, "HSE06": -40, "PBEsol": -25}}}, "classical_rates_with_an_assumed_prefactor_of_1e13_per_s": {"at_400_°C": {"log10_of_hops_per_s": {"r²SCAN": 9.4, "HSE06": 9.5, "PBEsol": 9.3}, "factor_at_1_GPa_of_pressure": {"r²SCAN": 0.61, "HSE06": 0.62, "PBEsol": 0.62}, "range_of_the_methods_in_decades": 0.2}}}, "agreement_of_the_methods": "Each of the defect's volumes and slopes has 3 methods. Of the 5 that aren't close to zero, they agree on every sign, and their range is a median 3% of the largest size. With r²SCAN in a supercell of 380 sites with its own shape and k-point, the migration volume is 4.6 Å³ against 4.6, which differs by 0% of the host's volume per atom. Its dipole's components change by up to 0.2 eV and its principal values by 0.1, of at most 14.1. The barrier there is 0.46 eV against 0.49, a change of 6%.", "series_in_r²SCAN": {"hydrostatic_pressure": {"volume_change_%": [-1.5, 0.0, 1.5], "pressure_GPa": [3.14, 0.0, -2.97], "lowest_form": {"change_in_formation_energy_meV": [339, 0, -330], "mean_distance_from_Zn_to_its_1_nearest_O_Å": [1.853, 1.857, 1.861]}, "saddle": {"change_in_formation_energy_meV": [428, 0, -415], "mean_distance_from_Zn_to_its_1_nearest_O_Å": [1.83, 1.826, 1.823]}, "barrier_eV": [0.576, 0.487, 0.402]}, "biaxial_strain_on_(0 0 1)": {"strain_%": [-2.0, -1.0, 0.0, 1.0, 2.0], "stress_GPa": [-8.51, -4.3, 0.0, 4.27, 8.45], "volume_change_per_unit_strain": 1.5, "lowest_form": {"change_in_formation_energy_meV": [673, 330, 0, -322, -639], "mean_distance_from_Zn_to_its_1_nearest_O_Å": [1.843, 1.851, 1.857, 1.862, 1.866]}, "saddle": {"change_in_formation_energy_meV": [811, 399, 0, -388, -765], "mean_distance_from_Zn_to_its_1_nearest_O_Å": [1.813, 1.82, 1.826, 1.833, 1.837]}, "barrier_eV": [0.625, 0.555, 0.487, 0.422, 0.361]}, "uniaxial_stress_along_[1 0 0]": {"strain_%": [-1.0, 0.0, 1.0], "stress_GPa": [-2.09, 0.0, 2.14], "volume_change_per_unit_strain": 0.45, "lowest_form": {"change_in_formation_energy_meV": [172, 0, -170], "mean_distance_from_Zn_to_its_1_nearest_O_Å": [1.856, 1.857, 1.858]}, "saddle": {"change_in_formation_energy_meV": [209, 0, -210], "mean_distance_from_Zn_to_its_1_nearest_O_Å": [1.827, 1.826, 1.826]}, "barrier_eV": [0.524, 0.487, 0.446]}}, "run_times": ["r²SCAN relaxation and search for lower states of the perfect supercell, in the DFT code (190 atoms): 121 s on 8 vCPUs (AMD EPYC).", "r²SCAN relaxation and search for lower states, in the DFT code (191 atoms): 171 s on 8 vCPUs (AMD EPYC 9755).", "r²SCAN relaxations and searches for lower states under strain of the perfect supercell, in the DFT code, 3 runs (190 atoms): 175 to 450 s each on 8 vCPUs (AMD EPYC).", "r²SCAN relaxations and searches for lower states under strain, in the DFT code (191 atoms): 1,081 s on 8 vCPUs (AMD EPYC 9755).", "r²SCAN saddle search and search for lower states, in the DFT code (191 atoms): 720 s on 8 vCPUs (AMD EPYC 9755).", "r²SCAN saddle searches and searches for lower states under strain, in the DFT code (191 atoms): 1,301 s on 8 vCPUs (AMD EPYC 9755).", "HSE06 relaxation and search for lower states of the perfect supercell, in the DFT code (190 atoms): 25 s on one H200.", "HSE06 relaxation and search for lower states, in the DFT code (191 atoms): 28 s on one H100.", "HSE06 saddle search and search for lower states, in the DFT code (191 atoms): 32 s on one H100.", "PBEsol relaxation and search for lower states of the perfect supercell, in the DFT code (190 atoms): 55 s on 8 vCPUs (AMD EPYC).", "PBEsol relaxation and search for lower states, in the DFT code (191 atoms): 95 s on 8 vCPUs (AMD EPYC 9755).", "PBEsol saddle search and search for lower states, in the DFT code (191 atoms): 175 s on 8 vCPUs (AMD EPYC 9755).", "r²SCAN relaxation and search for lower states of the perfect supercell, in the DFT code (380 atoms): 259 s on 16 vCPUs (AMD EPYC).", "r²SCAN relaxation and search for lower states, in the DFT code (381 atoms): 460 s on 16 vCPUs (AMD EPYC 9755).", "r²SCAN saddle search and search for lower states, in the DFT code (381 atoms): 497 s on 16 vCPUs (Intel Xeon 6975P-C)."]}